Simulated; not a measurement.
{"material": "amorphous SiO₂/largely crystalline HfO₂ with an oxide layer of Gd, at 3.6×10¹⁴ cations/cm²", "family": "thinner and thicker dipole layers between amorphous silica and largely crystalline hafnia", "design": {"dopant": "Gd", "codopant": null, "share": 50, "cations": 4}, "added_cations_1e14_per_cm2": {"Gd": 3.63}, "method": "Learned potentials made this structure. NEP89 quenched the two films, and PET-MAD relaxed them, and then, with every mass set to 25 u, melted the middle of the stack at 5000 K, held it at 3200 K for 4.5 ps, cooled it to 1400 K in 9 ps and then to 100 K, and relaxed it. r²SCAN in VASP at 420 eV (PAW, Γ point, dipole correction) then relaxed it for up to 12 steps, towards 0.12 eV/Å. Atoms tagged 0 stayed where the potentials put them, and those tagged 2 moved as one body. A threshold shift is the vacuum step of a blank, which is the same stack with a layer of HfO₂, less this stack's. The learned potential is poor for open 4f shells, so it melted Y in place of Gd, and only the DFT relaxation tells the two apart. There Gd is trivalent, with its 4f electrons held in the core, so their levels are left out of the gap. Our DFT code has no PAW file of Eu, Gd or Yb with 4f in the core, so VASP calculated these cells. The undoped ones are our DFT code's. The blank's layer has as many cations as this one. What HSE06 adds to the blank is taken from a blank with eight. No cell was tested for whether bonds still join the silica to the hafnia.", "check_against_measurements": "At this dose the method failed its check. With La, Al and Y, mean shifts from the blank were 0.165 V off, where predicting no shift gives 0.166, though the three came out in the measured order. From the stack with no layer, which wasn't the check's zero, they were 0.05 V off. The measured values were interpolated or scaled from other doses, and the other elements and quantities are unchecked at this one. Measured with Gd alone, in other stacks: about −0.35 V from a cap of unknown dose, though +0.11 V without the gate's silicon overlayer (Caraveo-Frescas et al., Applied Physics Letters, 2012).", "limits": "There is no silicon channel, gate metal or fixed charge, and the layer was put at the interface by hand. The potentials have no explicit long-range electrostatics. PET-MAD's energies favour large dipoles more than r²SCAN's do, so it probably exaggerates differences between layers. The slab's free faces can set its gap. The melt's height is fixed by an assumed volume for each oxide, which the added thickness mostly repeats.", "note": "This is one small glass. Its step scatters from glass to glass by 0.6 to 1.2 V, depending on the layer, so only the mean of many is a prediction. A state's shares are of its weight inside VASP's PAW spheres, and another division would give other shares.", "zero_of_the_shifts": "The blank only adds HfO₂ to HfO₂, which should shift nothing, yet its vacuum step lies 0.21 ± 0.05 V from that of the stack with no layer, for an unknown cause. So the zero of these shifts is unsure by about that much, and those from the blank were mostly more negative than the measured ones.", "threshold_shift_of_all_cells_V": {"mean": -0.266, "standard_error": 0.08, "cells": 127, "mean_from_the_stack_with_no_layer": -0.051}, "r2SCAN": {"vacuum_step_hafnia_less_silica_eV": 0.188, "slab_gap_eV": 3.666, "highest_filled_state_shares": {"O": 0.94, "Si": 0.0, "Hf": 0.06, "Gd": 0.0}, "lowest_empty_state_shares": {"O": 0.43, "Si": 0.19, "Hf": 0.14, "Gd": 0.24}, "threshold_shift_V": -1.53, "largest_force_left_eV_per_angstrom": 0.089, "dopants": {"Gd": {"effective_coordination_number": 5.13, "oxygen_bond_angstrom": 2.258, "share_of_its_oxygens_on_Si": 0.38, "share_of_its_oxygens_on_Hf": 0.69}}, "Si_O_Si_bridges": 42, "oxygens_on_one_Si": 12, "O_O_bonds": 0}, "structure_from_the_learned_potentials": {"cell_angstrom": [10.5, 10.5, 28.0], "elements": "O O O O O Si Si O Si Si Si O Si Si O O O Si O Si Si O O Si Si Si O O O O O Si O O O O O O O O Si O O O Si O O O O O O O O Si O O O Si Si O Si Si Si O Si O Si O O O O O Hf O O O Hf O Hf O O O O O O O Hf O O O Hf Hf O O O O Hf O O O O O O Hf Hf O Hf O Hf O O Hf O O Hf Hf O O Hf O Hf O Hf O Hf O Hf O O Hf O Hf O O Hf O O O O O O O Hf Hf Gd O O Gd O O Gd O Gd O", "tags": "1010110000001111001011010011000100110011101000010101110010110100101101102112222212121122122122212121111111122221112221122112111222121212212112111111111111", "positions_angstrom": [[10.415, 0.614, 12.28], [6.463, 9.793, 5.39], [7.32, 7.173, 12.697], [7.145, 3.904, 5.77], [6.716, 4.706, 12.637], [9.161, 0.922, 9.055], [5.062, 9.721, 6.228], [4.737, 3.018, 6.314], [2.286, 0.317, 6.307], [1.471, 7.931, 7.576], [6.609, 5.971, 8.663], [3.157, 4.156, 8.044], [4.06, 7.871, 12.319], [0.397, 5.081, 11.467], [1.309, 7.984, 9.174], [5.108, 9.074, 12.46], [5.326, 6.929, 8.288], [5.747, 4.28, 6.505], [0.906, 6.287, 14.992], [3.699, 2.698, 7.503], [1.943, 8.73, 10.422], [5.467, 2.946, 11.245], [3.79, 0.089, 5.671], [6.142, 3.171, 12.755], [8.681, 3.822, 6.338], [6.807, 9.943, 8.657], [9.564, 10.13, 9.967], [7.063, 0.241, 12.186], [4.597, 8.189, 6.118], [6.177, 4.528, 8.056], [0.676, 4.201, 8.682], [4.388, 2.106, 10.333], [8.748, 3.639, 7.958], [8.982, 10.395, 5.45], [0.158, 6.365, 12.351], [6.719, 5.984, 10.285], [1.889, 9.407, 7.019], [8.011, 6.479, 7.942], [9.68, 2.236, 9.863], [7.553, 0.884, 8.926], [2.169, 4.097, 9.406], [4.516, 2.015, 8.722], [7.529, 2.546, 13.39], [9.978, 0.842, 7.667], [9.97, 1.032, 6.051], [5.452, 10.163, 7.767], [8.366, 7.775, 5.628], [2.847, 2.854, 10.394], [2.732, 6.909, 7.324], [0.77, 8.703, 11.623], [0.962, 0.732, 5.443], [1.706, 10.368, 10.288], [4.596, 0.603, 10.92], [0.233, 10.185, 11.057], [9.45, 2.54, 5.691], [2.49, 1.681, 7.181], [4.823, 6.456, 12.176], [7.912, 9.303, 5.969], [5.836, 10.109, 11.425], [6.377, 9.307, 10.072], [9.066, 6.73, 6.682], [6.418, 6.125, 11.893], [4.341, 6.862, 6.979], [4.889, 5.607, 6.074], [6.332, 9.52, 16.1], [9.337, 5.275, 6.0], [9.732, 3.741, 9.237], [3.306, 8.102, 10.89], [0.046, 7.358, 7.012], [1.827, 5.165, 10.614], [9.581, 4.776, 10.488], [7.828, 9.237, 7.602], [9.518, 9.407, 21.07], [1.17, 9.136, 15.254], [1.465, 9.696, 18.51], [0.131, 0.657, 20.791], [6.85, 7.656, 22.161], [5.698, 2.406, 22.6], [4.259, 2.405, 21.081], [2.89, 9.398, 22.543], [2.791, 0.627, 16.495], [0.446, 5.907, 22.606], [3.751, 6.048, 18.567], [5.699, 5.91, 22.6], [6.016, 8.052, 15.324], [4.071, 2.314, 18.999], [6.85, 4.157, 22.166], [2.889, 5.901, 22.554], [6.48, 8.912, 17.595], [0.132, 4.155, 20.794], [9.515, 2.407, 21.073], [7.993, 7.598, 18.482], [2.853, 0.655, 20.596], [5.379, 4.155, 20.785], [2.89, 2.397, 22.559], [9.453, 8.708, 13.742], [9.517, 5.907, 21.069], [9.756, 3.912, 16.251], [0.446, 2.404, 22.61], [3.918, 3.415, 16.664], [5.161, 0.101, 15.739], [3.088, 0.626, 13.91], [2.133, 2.895, 14.936], [0.552, 2.417, 16.389], [2.599, 7.924, 18.518], [9.028, 7.809, 16.622], [7.939, 7.672, 14.534], [5.38, 7.653, 20.775], [4.261, 5.903, 21.08], [2.856, 7.643, 20.595], [8.137, 2.41, 22.538], [10.406, 9.336, 17.269], [7.707, 9.88, 15.328], [8.695, 5.922, 15.013], [1.598, 7.652, 22.18], [1.597, 4.152, 22.186], [8.106, 4.157, 20.582], [9.285, 9.216, 18.897], [0.706, 7.771, 13.688], [8.106, 0.661, 20.581], [6.847, 0.657, 22.164], [4.96, 2.911, 13.837], [4.023, 1.924, 15.316], [8.137, 9.407, 22.531], [10.189, 5.92, 16.805], [10.173, 0.737, 16.808], [2.97, 3.946, 18.378], [2.854, 4.144, 20.602], [0.447, 9.404, 22.608], [4.263, 9.403, 21.072], [4.66, 5.723, 15.533], [1.599, 0.653, 22.182], [3.951, 9.459, 18.983], [0.134, 7.657, 20.786], [3.082, 9.522, 15.192], [5.699, 9.407, 22.594], [8.138, 5.91, 22.533], [6.668, 6.22, 17.982], [8.108, 7.654, 20.579], [9.383, 6.076, 18.692], [3.55, 8.18, 16.697], [5.377, 0.657, 20.779], [5.174, 6.867, 16.944], [2.879, 0.688, 18.541], [9.12, 4.005, 14.046], [0.427, 3.843, 12.526], [0.949, 7.419, 17.546], [8.592, 0.525, 13.674], [1.556, 4.771, 17.141], [2.946, 7.998, 13.531], [1.443, 1.963, 13.074], [1.578, 2.373, 18.232], [2.724, 5.036, 15.294], [10.18, 2.039, 14.426]]}, "structure_after_r2SCAN": {"cell_angstrom": [10.5, 10.5, 28.0], "elements": "O O O O O Si Si O Si Si Si O Si Si O O O Si O Si Si O O Si Si Si O O O O O Si O O O O O O O O Si O O O Si O O O O O O O O Si O O O Si Si O Si Si Si O Si O Si O O O O O Hf O O O Hf O Hf O O O O O O O Hf O O O Hf Hf O O O O Hf O O O O O O Hf Hf O Hf O Hf O O Hf O O Hf Hf O O Hf O Hf O Hf O Hf O Hf O O Hf O Hf O O Hf O O O O O O O Hf Hf Gd O O Gd O O Gd O Gd O", "tags": "1010110000001111001011010011000100110011101000010101110010110100101101102112222212121122122122212121111111122221112221122112111222121212212112111111111111", "positions_angstrom": [[10.419, 0.792, 12.16], [6.463, 9.793, 5.39], [7.242, 7.369, 12.587], [7.145, 3.904, 5.77], [6.658, 4.881, 12.599], [9.122, 0.956, 9.033], [5.062, 9.721, 6.228], [4.737, 3.018, 6.314], [2.286, 0.317, 6.307], [1.471, 7.931, 7.576], [6.609, 5.971, 8.663], [3.157, 4.156, 8.044], [4.029, 8.042, 12.229], [0.423, 5.338, 11.33], [1.311, 8.046, 9.165], [5.096, 9.217, 12.478], [5.326, 6.929, 8.288], [5.747, 4.28, 6.505], [0.681, 6.483, 14.747], [3.699, 2.698, 7.503], [1.97, 8.923, 10.32], [5.471, 3.091, 11.159], [3.79, 0.089, 5.671], [6.092, 3.342, 12.69], [8.681, 3.822, 6.338], [6.807, 9.943, 8.657], [9.51, 10.162, 9.94], [7.101, 0.38, 12.118], [4.597, 8.189, 6.118], [6.177, 4.528, 8.056], [0.676, 4.201, 8.682], [4.398, 2.189, 10.326], [8.748, 3.639, 7.958], [8.982, 10.395, 5.45], [0.058, 6.67, 12.071], [6.735, 6.026, 10.26], [1.889, 9.407, 7.019], [8.011, 6.479, 7.942], [9.652, 2.265, 9.853], [7.522, 0.919, 8.853], [2.175, 4.174, 9.385], [4.516, 2.015, 8.722], [7.472, 2.719, 13.295], [9.978, 0.842, 7.667], [9.97, 1.032, 6.051], [5.452, 10.163, 7.767], [8.366, 7.775, 5.628], [2.841, 2.953, 10.405], [2.732, 6.909, 7.324], [0.863, 8.93, 11.572], [0.962, 0.732, 5.443], [1.645, 10.534, 10.084], [4.612, 0.707, 10.933], [0.225, 10.336, 10.964], [9.45, 2.54, 5.691], [2.49, 1.681, 7.181], [4.759, 6.615, 12.022], [7.912, 9.303, 5.969], [5.858, 10.215, 11.432], [6.368, 9.363, 10.085], [9.066, 6.73, 6.682], [6.362, 6.283, 11.833], [4.341, 6.862, 6.979], [4.889, 5.607, 6.074], [6.167, 9.74, 15.958], [9.337, 5.275, 6.0], [9.726, 3.768, 9.236], [3.374, 8.378, 10.762], [0.046, 7.358, 7.012], [1.858, 5.365, 10.462], [9.582, 4.846, 10.442], [7.828, 9.237, 7.602], [9.272, 9.669, 20.785], [1.08, 9.383, 15.006], [1.252, 9.946, 18.22], [-0.115, 0.919, 20.506], [6.604, 7.919, 21.876], [5.452, 2.669, 22.315], [4.013, 2.667, 20.796], [2.644, 9.661, 22.258], [2.642, 0.847, 16.259], [0.2, 6.17, 22.321], [3.573, 6.303, 18.314], [5.453, 6.172, 22.315], [5.854, 8.284, 15.164], [3.828, 2.56, 18.73], [6.605, 4.42, 21.881], [2.643, 6.164, 22.269], [6.302, 9.14, 17.452], [-0.114, 4.417, 20.509], [9.27, 2.669, 20.788], [7.8, 7.836, 18.237], [2.607, 0.918, 20.31], [5.133, 4.417, 20.5], [2.644, 2.66, 22.274], [9.333, 8.901, 13.612], [9.271, 6.169, 20.784], [9.627, 4.121, 16.02], [0.201, 2.666, 22.325], [3.767, 3.7, 16.444], [5.02, 0.337, 15.59], [3.064, 0.834, 13.703], [2.043, 3.046, 14.762], [0.393, 2.609, 16.095], [2.398, 8.192, 18.251], [8.854, 8.038, 16.404], [7.803, 7.914, 14.437], [5.134, 7.915, 20.49], [4.016, 6.165, 20.795], [2.61, 7.905, 20.31], [7.892, 2.673, 22.253], [10.207, 9.554, 17.008], [7.56, 10.071, 15.21], [8.525, 6.151, 14.883], [1.353, 7.914, 21.895], [1.351, 4.414, 21.901], [7.86, 4.419, 20.296], [9.083, 9.475, 18.614], [0.584, 8.006, 13.531], [7.86, 0.923, 20.296], [6.601, 0.92, 21.879], [4.863, 3.113, 13.711], [3.914, 2.147, 15.191], [7.892, 9.67, 22.246], [10.017, 6.132, 16.598], [9.957, 0.918, 16.36], [2.764, 4.203, 18.119], [2.608, 4.407, 20.317], [0.202, 9.667, 22.322], [4.017, 9.666, 20.787], [4.488, 5.978, 15.254], [1.353, 0.915, 21.897], [3.716, 9.727, 18.711], [-0.112, 7.92, 20.501], [2.989, 9.751, 14.978], [5.453, 9.669, 22.309], [7.892, 6.173, 22.248], [6.537, 6.443, 17.654], [7.863, 7.917, 20.294], [9.207, 6.318, 18.457], [3.391, 8.403, 16.467], [5.131, 0.919, 20.494], [4.97, 7.046, 16.721], [2.644, 0.944, 18.295], [9.04, 4.313, 13.812], [0.589, 4.202, 12.464], [0.759, 7.672, 17.269], [8.618, 0.744, 13.668], [1.402, 5.054, 16.881], [2.862, 8.125, 13.379], [1.481, 2.191, 12.813], [1.369, 2.619, 17.928], [2.552, 5.244, 14.969], [10.151, 2.361, 14.138]]}, "run_times": ["melt and quench of 2 cells with the learned potential PET-MAD, 64 runs (154 atoms): 1,945 to 4,539 s each on 4 vCPUs (AMD EPYC, Intel Xeon).", "r²SCAN relaxation in VASP, 128 runs (154 atoms): 628 to 22,147 s each on 16 vCPUs (AMD EPYC, Intel Xeon).", "HSE06 single point in VASP, 4 runs (154 atoms): 990 to 1,889 s each on 16 vCPUs (AMD EPYC)."]}